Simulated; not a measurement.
{"material": "amorphous Zr₄₃Ti₃₈Nb₁₉ oxide", "nominal_atomic_percent": {"Nb": 6.14, "O": 67.69, "Ti": 12.28, "Zr": 13.89}, "how_its_cells_were_made": "The learned potential PET-MAD-S 1.6 cooled 6 melts of about 99 atoms (starting temperature 3400 to 3900 K) at 76 to 86 K/ps, with its pressure corrected to DFT's, to 45% of their starting temperature, and then to 300 K in a few ps. VASP, in r²SCAN+rVV10 without spin, then relaxed each glass's atoms and volume at 0 K. Springs kept the hot anions from pairing. So fast a quench leaves more disorder than a real glass has, and the composition may really crystallise or unmix.", "cell": "Number 3 of 6. One cell's values scatter about the glass's.", "atoms_in_the_cell": {"Nb": 6, "O": 69, "Ti": 13, "Zr": 14}, "structure": {"method": "A learned potential's quench, last relaxed in r²SCAN+rVV10 by our DFT code.", "cubic_cell_side_angstrom": 10.631, "positions_angstrom": {"Nb": [[2.23, 5.47, 6.63], [2.37, 6.41, 10.23], [0.2, 8.1, 5.68], [9.39, 6.86, 10.07], [3.92, 9.32, 1.44], [6.1, 8.39, 3.84]], "O": [[5.14, 7.78, 9.3], [5.46, 4.13, 5.14], [9.59, 8.81, 6.96], [10.4, 7.57, 1.17], [3.76, 6.7, 6.16], [4.04, 8.44, 3.5], [6.25, 4.96, 9.41], [7.54, 3.86, 3.52], [3.22, 10.57, 4.95], [2.14, 3.27, 9.87], [0.7, 0.67, 0.86], [0.46, 5.74, 9.9], [10.01, 0.64, 9.15], [3.27, 2.51, 4.55], [3.47, 9.34, 7.43], [5.4, 10.06, 0.28], [8.51, 0.65, 7.04], [6.59, 5.38, 1.7], [1.97, 8.77, 1.97], [3.87, 5.5, 3.08], [9.35, 9.81, 1.22], [1.87, 0.79, 9.04], [6.26, 6.96, 7.11], [7.62, 2.33, 9.86], [7.54, 4.63, 6.84], [7.75, 10.29, 9.83], [1.05, 4.06, 7.35], [8.62, 6.7, 3.04], [9.04, 2.33, 2.06], [0.4, 1.32, 4.24], [0.61, 1.26, 6.87], [1.77, 5.77, 1.39], [7.53, 8.7, 5.18], [9.25, 6.64, 5.64], [8.84, 6.44, 8.3], [0.74, 6.57, 6.91], [1.87, 4.78, 4.93], [5.84, 10.46, 3.75], [4.1, 5.15, 0.07], [9.95, 8.6, 9.5], [1.88, 7.56, 4.7], [7.68, 7.59, 0.12], [10.26, 8.81, 4.03], [2.9, 10.08, 0.08], [5.97, 6.56, 4.41], [7.19, 0.72, 1.32], [10.39, 4.49, 2.86], [5.77, 2.73, 8.13], [4.42, 2.12, 10.35], [3.29, 1.86, 7.26], [7.29, 9.05, 7.66], [5.75, 8.22, 1.76], [1.75, 2.95, 1.95], [3.71, 7.39, 0.89], [4.08, 4.39, 7.06], [1.85, 8.04, 9.7], [5.55, 1.48, 5.52], [1.39, 9.41, 6.31], [10.32, 2.81, 10.43], [5.4, 2.42, 2.84], [5.64, 0.02, 7.95], [2.84, 5.61, 8.6], [5.2, 8.95, 5.73], [3.53, 0.53, 2.23], [7.65, 9.08, 2.73], [9.07, 5.19, 0.65], [8.23, 0.93, 4.66], [9.96, 3.33, 5.37], [9.29, 3.47, 8.19]], "Ti": [[2.28, 0.33, 7.38], [7.14, 9.43, 0.9], [5.27, 8.73, 7.81], [3.25, 8.88, 5.5], [7.3, 3.74, 8.5], [8.02, 7.54, 6.74], [5.36, 5.75, 6.07], [8.96, 10.02, 8.4], [8.51, 5.03, 2.45], [4.32, 1.02, 3.82], [9.86, 1.5, 5.57], [9.37, 8.33, 2.53], [4.37, 2.75, 6.05]], "Zr": [[6.04, 1.07, 9.64], [2.57, 6.91, 2.87], [5.5, 4.43, 3.14], [0.39, 4.29, 0.9], [7.42, 1.79, 3.05], [4.15, 3.84, 9.18], [0.78, 9.35, 0.35], [6.87, 10.58, 6.02], [2.49, 1.53, 0.51], [9.13, 1.18, 0.41], [5.68, 6.49, 0.21], [1.1, 3.16, 3.85], [9.63, 4.84, 6.77], [0.53, 2.5, 8.62]]}}, "density": {"method": "The volume that VASP's r²SCAN+rVV10 gave after the learned potential's quench.", "known_error": "It was 4% from the measured density (root mean square) in 45 oxide glasses and dense films.", "g_per_cm3": 4.92}, "thermal_conductivity": {"method": "Calculated by the harmonic theory of Allen and Feldman, in r²SCAN+rVV10 without spin, by our plane-wave PAW DFT code. That relaxed the cell's atoms again at its volume, to 0.003 eV/Å, and found its force constants by perturbation theory, at 500 eV and Γ. They were interpolated to 4×4×4 wavevectors, with the long-ranged forces of the Born charges. A mode's diffusivity sums its couplings to the others by the heat flux, and we gave that sum's delta function a Gaussian's standard deviation of 1.2 meV, which is four spacings of the lower half of the modes. The modes have Bose–Einstein statistics, and the structure is frozen at every temperature. Anharmonicity, the long free paths of sound waves, any electrons' heat and a film's interfaces are left out.", "known_error": "It usually reads low, and it failed its check on films. For about 55 bulk oxide glasses at room temperature, it gave a median 0.8 of the measured value, and 0.65 to 1.1 for eight in ten. About a quarter of those were measured as diffusivities, which we multiplied by our own heat capacities. For 19 oxide and nitride films the median was 0.8 too, but that range was 0.5 to 1.6, and it predicted the changes between one laboratory's films no better than assuming none. In–Zn and In–Ga–Zn oxides read 0.45 to 0.75, and no oxide of Hf or Zr could be checked. Other temperatures are nearly unchecked, and the cold values can be much lower still, as Si₃N₄'s was at 100 K.", "cautions": ["Some of these results are doubtful; see the notes after them."], "at_300_k_w_per_m_k": 1.09, "along_x_y_and_z_at_300_k_w_per_m_k": [1.16, 1.12, 0.991], "by_temperature_w_per_m_k": {"100 K": 0.497, "150 K": 0.724, "200 K": 0.889, "250 K": 1.01, "300 K": 1.09, "400 K": 1.19, "500 K": 1.25, "600 K": 1.29}, "notes_on_the_results": {"cautions": ["In this cell, some interpolated modes away from Γ are imaginary, and are left out."]}}, "dielectric_response": {"method": "Perturbation theory in r²SCAN+rVV10 by our DFT code, on a shifted 2×2×2 mesh, with the ions' part from the harmonic modes at Γ. One soft mode can dominate that part in a cell.", "known_error": "These weren't themselves checked against measurements. In 356 oxide cells both constants were a median 2% above those of a method in VASP, whose static constant erred by about 25% against measured oxides. That one was 1.6 to 1.8 times too high for five of nine films with much La or Zr, and only 0.4 to 0.6 of the four highest measured constants, those of Nb₂O₅, SrTa₂O₆, LaLuO₃ and a bismuth borate.", "electronic_dielectric_constant": 5.32, "static_dielectric_constant": 33.7, "mean_born_charges_e": {"Nb": 6.5, "O": -2.63, "Ti": 5.13, "Zr": 5.39}}, "run_times": ["r²SCAN+rVV10 relaxation, perturbation theory with a field and Allen–Feldman sums in our DFT code (102 atoms): 607 s on 16 vCPUs (AMD EPYC)."]}